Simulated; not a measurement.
{"formula": "Cs2KSn2F7", "space_group": "C2/m", "property": "relaxed structure and formation energy", "method": {"name": "r²SCAN", "program": "dft", "known_error": "On oxides and halides in our tests, it missed measured formation enthalpies by 0.07 eV per atom and volumes by 1% on average. Its competing phases and elements may have used any of our builds. Put on one zero, their energies agreed within 0.13 meV per atom in nine of ten, but about one magnetic run in fifty ended in another state."}, "notes": ["The values with spin–orbit coupling rest on a further run, with no atom moved. All the others leave it out.", "The hull is built from a list of measured and predicted phases of these elements, in the same method. Most of those were relaxed by a learned potential and then loosely by DFT, which in a few left the potential's cell as it was.", "A label such as F1 counts that element's sites, in the structure's order.", "The formation energy is relative to bcc Cs, bcc K, grey Sn and F₂ molecules.", "Our list of phases has no other structure of this formula, so none was compared.", "The gap of a halide in r²SCAN is typically 25 to 35% too narrow, by our tests."], "values": {"formation_energy_eV_per_atom": -2.659, "energy_above_hull_meV_per_atom": 91, "cohesive_energy_eV_per_atom": 3.9, "band_gap_eV": 3.7, "gap_is_direct": false, "least_direct_gap_eV": 3.86, "density_g_per_cm3": 4.14, "volume_Å3_per_atom": 22.56, "magnetic_order": "none", "formation_energy_with_spin_orbit_eV_per_atom": -2.654, "band_gap_with_spin_orbit_eV": 3.7, "least_direct_gap_with_spin_orbit_eV": 3.84, "dimensions_of_bonding": 3, "is_polar": false, "nearest_neighbours_Å": {"Sn–F": 2.05, "Cs–F": 2.84, "K–F": 2.95}, "neighbours": {"Cs": "6 F (2 at 2.84 to 2.89 and 4 at 3.25 to 3.46 Å, the nearest two 83° apart) [2 more F at 3.65 Å]", "K": "10 F (4 at 2.95, 4 at 3.09 and 2 at 3.37 Å) [2 more F at 3.57 Å]", "Sn": "4 F (2 at 2.05, 1 at 2.21 and 1 at 2.33 Å) [SnF₄, all to one side, with angles of 82, 85, 88 and 161°]", "F1": "2 Sn at 2.21 Å (180° apart) and 2 K at 3.37 Å", "F2": "1 Sn at 2.33 Å and 4 Cs (1 at 2.84, 1 at 2.89 and 2 at 3.46 Å)", "F3": "1 Sn at 2.05 Å, 2 K at 2.95 and 3.09 Å and 1 Cs at 3.25 Å"}, "shortest_distances_of_other_pairs_Å": {"Cs–Sn": 3.81, "K–Sn": 3.98}, "lowest_mixture_of_other_formulas": [{"formula": "Cs2SnF6", "space_group": "P-3m1", "share_of_atoms": 0.75, "formation_energy_eV_per_atom": -3.016, "structure_is_from": "the Materials Project"}, {"formula": "KF", "space_group": "Fm-3m", "share_of_atoms": 0.167, "formation_energy_eV_per_atom": -2.929, "structure_is_from": "the Materials Project"}, {"formula": "Sn", "share_of_atoms": 0.083}], "energy_above_that_mixture_meV_per_atom": 91}, "structure": {"cell": {"a": 7.14, "b": 6.742, "c": 11.414, "beta": 99.83}, "sites": [["Cs", "4i", 0.1692, 0, 0.3616], ["K", "2a", 0, 0, 0], ["Sn", "4i", 0.4118, 0, 0.8049], ["F", "2b", 0, 0.5, 0], ["F", "4i", 0.221, 0, 0.6179], ["F", "8j", 0.2254, 0.2109, 0.8458]], "relaxed_in": "r²SCAN", "before_relaxation": {"source": "a calculated one from the Alexandria database", "space_group": "C2/m", "cell": {"a": 6.676, "b": 7.134, "c": 12.073, "beta": 102}, "sites": [["Cs", "4i", 0.1757, 0, 0.3659], ["K", "2a", 0, 0, 0], ["Sn", "4i", 0.4096, 0, 0.807], ["F", "2b", 0, 0.5, 0], ["F", "4i", 0.2525, 0, 0.6108], ["F", "8j", 0.1823, 0.1978, 0.8304]]}}, "notes_on_the_results": {"notes": ["DFT reaches this structure both by itself and after a learned potential has taken the relaxation's first steps. No distortion of lower symmetry was looked for, except any that an order of spins or orbitals brings, so the crystal may be unstable against one.", "Through its 4 F, Sn shares a corner with 1 Sn (Sn–F–Sn 180°). That count leaves out Cs and K.", "No moments survive from a start with parallel spins.", "The band gap is indirect, from the zone-boundary point k = (1, 0, 0) to Γ. The least direct gap lies at the zone-boundary point k = (1, 0, −0.5). Here k is in the reciprocal axes of the conventional cell."]}, "run_times": {"relaxation_and_ground_state": ["The learned potential PET-MAD, first guess at the structure, which DFT may not use (12 atoms): 12 s on 4 vCPUs (Intel Xeon).", "r²SCAN single point, 3 runs (12 atoms): from 9 s (24 k-points) to 20 s (48 k-points, spin-polarised) on 4 vCPUs (Intel Xeon), summing to 47 s.", "r²SCAN single point (12 atoms, 180 k-points): 6 s on 16 vCPUs (Intel Xeon).", "r²SCAN relaxation, 3 runs (12 atoms): from 12 s (24 k-points, 2 steps) to 29 s (24 k-points, 10 steps) on 4 vCPUs (Intel Xeon), summing to 68 s.", "r²SCAN single point with band energies (12 atoms, 36 k-points, bands at 75 k-points): 4 s on 16 vCPUs (AMD EPYC).", "r²SCAN single point with band energies (12 atoms, 36 k-points, bands at 26 k-points): 15 s on 4 vCPUs (Intel Xeon).", "r²SCAN+SOC single point with band energies (12 atoms, 24 k-points, bands at 11 k-points): 10 s on 16 vCPUs (Intel Xeon).", "Together these used 15 vCPU-minutes."]}}